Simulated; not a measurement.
{"material": "amorphous Sb₇Se₈₄S₉", "family": "selector and phase-change alloys", "design": {"base": "Se", "second": "Sb", "second_percent": 7, "third": "S", "third_percent": 9, "fourth": null, "fourth_percent": 0}, "nominal_atomic_percent": {"S": 9.0, "Sb": 7.0, "Se": 84.0}, "method": "A learned potential (a NEP) made 4 melts of about 100 atoms at 1400 K. The DFT code then cooled them on r²SCAN+rVV10's own forces, from 1200 to 300 K at 14 K/ps under 0.3 GPa, at Γ, with large-core PAW datasets, a cutoff of 300 eV, a smearing of 0.15 eV, steps of 7 fs and a loose convergence of the electrons. It then relaxed the atoms and the volume at 0 K, with its usual datasets. The load was chosen to bring six trial glasses near their measured densities when a learned potential cooled them. So fast a quench leaves more disorder than a real glass has, and the composition may really crystallise or unmix. The DFT code calculated the cells in r²SCAN+rVV10 at Γ, without spin. A cell counts as relaxed if no force is over 0.15 eV/Å. A learned potential proposes how the ions follow a strain or a field, and directions in which it slides are pinned. That can leave one cell's modulus a fifth too high. The moduli are Voigt's averages, an upper bound. Neighbours are counted within 0.4 Å of the sum of their covalent radii but not across four-membered rings, and their means are over the atoms. The mean bond length averages each kind of bond's median. The formation energy is from the elements' crystals, in the same build and at the same cutoff but on their own k-meshes, with no correction. The electrons' responses are plain r²SCAN's. ε∞ and the Born charges are by perturbation theory, on a shifted 2×2×2 mesh. The spectrum is the DFT code's, of independent electrons on a 2×2×2 mesh, with the empty bands raised by HSE06's shift. Tauc's line is fitted where α is 100,000 to 400,000 per cm. The index is at 1550 nm, from that spectrum alone. The index leaves out the defects' absorption, below the Tauc gap or under 0.25 eV in r²SCAN. From that cut up to the foot of the range of Tauc's fit, or to 0.2 eV above the cut if that is higher, ε₂ is capped by a curve of Tauc's form, (1 − cut/E)², which is scaled to meet the spectrum there, so that ε₂ falls to zero with no step. That shape is a choice. The index's standard error holds the cut and the cap still. A nearly gapless cell's index can be a fifth from the others'. In plain r²SCAN the mean gap of the cells is 1.19 eV at Γ, but 1.12 eV on the spectrum's mesh, so a gap at Γ can overstate a cell's band gap.", "check_against_measurements": "None of these values has been checked against measurements.", "density_g_per_cm3": {"mean": 4.149, "standard_error": 0.055, "cells": 4}, "youngs_modulus_gpa": null, "refractive_index": {"mean": 2.601, "standard_error": 0.035, "cells": 4}, "static_dielectric_constant": {"mean": 8.452, "standard_error": 0.391, "cells": 4}, "tauc_gap_ev": {"mean": 1.571, "standard_error": 0.052, "cells": 4}, "mean_coordination": {"mean": 2.08, "standard_error": 0.01, "cells": 4}, "mean_bond_length_angstrom": {"mean": 2.385, "standard_error": 0.007, "cells": 4}, "formation_energy_ev_per_atom": {"mean": 0.042, "standard_error": 0.005, "cells": 4}, "reuss_lower_bound_on_youngs_modulus_gpa": null, "neighbours": {"S": {"S": {"number": 0.278, "median_distance_angstrom": 2.024}, "Sb": {"number": 0.444, "median_distance_angstrom": 2.476}, "Se": {"number": 1.278, "median_distance_angstrom": 2.223}}, "Sb": {"S": {"number": 0.571, "median_distance_angstrom": 2.476}, "Se": {"number": 2.536, "median_distance_angstrom": 2.618}}, "Se": {"S": {"number": 0.137, "median_distance_angstrom": 2.223}, "Sb": {"number": 0.212, "median_distance_angstrom": 2.618}, "Se": {"number": 1.654, "median_distance_angstrom": 2.353}}}, "spectrum": {"note": "Near and below the gap it includes the defect states that so fast a quench leaves. There one cell's transition can dominate, and so coarse a mesh can exaggerate it.", "photon_energy_ev": [0.6, 1.1, 1.6, 2.1, 2.6, 3.1, 3.6, 4.1, 4.6], "epsilon_2": [0.0, 0.041, 0.186, 1.342, 4.559, 6.775, 7.858, 8.259, 7.79]}, "each_cells_hse06_gap_between_levels_at_gamma_ev": [2.044, 1.678, 1.939, 1.113], "hse06_shift_of_the_spectrum_ev": 0.567, "each_cells_refractive_index": [2.535, 2.698, 2.571, 2.599], "notes_on_the_results": {"why_null": "Values of youngs_modulus_gpa and reuss_lower_bound_on_youngs_modulus_gpa that aren't known to be sound are left out.", "remarks": ["HSE06's highest filled and lowest empty levels at Γ may be a defect's.", "HSE06's shift is how much further apart it puts the six levels on each side of the gap, on average, than r²SCAN does.", "Tauc's line is fitted to the cells' mean r²SCAN spectrum of independent electrons, raised by HSE06's shift, where α is 100,000 to 400,000 cm⁻¹.", "The cells that have a spectrum have a mean density of 4.149 g/cm³.", "The index depends on the place and the shape of its cut. With a linear ramp from 0.2 eV below the cut to 0.2 eV above it, in place of the cap, it would be 2.603."]}, "run_times": ["melt and quench on a learned NEP in LAMMPS, and an anneal on PET-MAD-S 1.6, of which only 4 hot melts are used here, 6 runs (97 to 103 atoms): 910 to 1,415 s each on 4 vCPUs (AMD EPYC).", "r²SCAN+rVV10 dynamics in the DFT code, for one of a quench's four stages, 16 runs (97 to 103 atoms): 248 to 455 s each on one H100.", "r²SCAN+rVV10 relaxation, 4 runs (97 to 103 atoms): 298 to 697 s each on 8 vCPUs (Intel Xeon).", "r²SCAN optical spectrum and HSE06 levels in the DFT code, 4 runs (97 to 103 atoms): 260 to 391 s each on 16 vCPUs (AMD EPYC, Intel Xeon).", "r²SCAN+rVV10 elastic constants in the DFT code, with the ions' moves proposed by the learned potential PET-MAD-S 1.6, 4 runs (97 to 103 atoms): 219 to 288 s each on 16 vCPUs (AMD EPYC, Intel Xeon).", "r²SCAN response to a field in the DFT code, 4 runs (97 to 103 atoms): 21 to 24 s each on one H100.", "r²SCAN+rVV10 force constants in the DFT code, along moves proposed by the learned potential PET-MAD-S 1.6, 4 runs (97 to 103 atoms): 161 to 196 s each on 16 vCPUs (AMD EPYC, Intel Xeon)."]}